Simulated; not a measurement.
{"material": "amorphous Ge₃₆As₃₀Se₃₄", "family": "selector and phase-change alloys", "design": {"base": "Se", "second": "Ge", "second_percent": 36, "third": "As", "third_percent": 30, "fourth": null, "fourth_percent": 0}, "nominal_atomic_percent": {"As": 30.0, "Ge": 36.0, "Se": 34.0}, "method": "One cell of this glass, which learned potentials quenched from the melt and DFT then relaxed. One cell's values scatter about the glass's. The melts were cooled under a load, which was chosen to bring six trial glasses near their measured densities. So fast a quench leaves more disorder than a real glass has, and the composition may really crystallise or unmix. VASP then calculated the cells in r²SCAN+rVV10 at one k-point, without spin. A cell counts as relaxed if no force is over 0.15 eV/Å. A learned potential proposes how the ions follow a strain or a field, and directions in which it slides are pinned. That can leave one cell's modulus a fifth too high. The moduli are Voigt's averages, an upper bound. Neighbours are counted within 0.4 Å of the sum of their covalent radii but not across four-membered rings, and their means are over the atoms. The mean bond length averages each kind of bond's median. The formation energy is from the elements' crystals and molecules, whose runs had their own cutoff and k-meshes, with no correction. The electrons' responses are plain r²SCAN's. The spectrum is of independent electrons on a finer mesh, with the empty bands raised by HSE06's shift. Tauc's line is fitted where α is 100,000 to 400,000 per cm. The index is at 1550 nm, from that spectrum alone. The index leaves out the defects' absorption, below the Tauc gap or under 0.25 eV in r²SCAN. A nearly gapless cell's index can be a fifth from the others'.", "check_against_measurements": {"summary": "Against measurements on chalcogenide films and glasses, this method's mean error, and its root-mean-square error in a change, were: density 3% low and 4% (32 cases, and 1 with no value); Young's modulus 14% low and 20% (32 cases); index 7% high and 11% (18 cases); dielectric constant κ 4% high and 24% (8 cases, and 2 with no value); Tauc gap 22% low and 29% (27 cases). Over amorphous materials of all sorts, they were 1% high and 2% for 50 bond lengths, and 1% high and 13% for 53 coordination numbers. Between like materials the Tauc gap did no better than predicting no change. There were too few cases to judge dielectric constant κ. No formation energy or thermal conductivity was compared.", "properties": {"density": {"bar": "met", "least_change_taken_as_resolved": "10%"}, "Young's modulus": {"bar": "missed, with an error in a change of 20%, against a bar of 13% and 44% for predicting no change", "least_change_taken_as_resolved": "22%"}, "refractive index": {"bar": "missed, with an error in a change of 11%, against a bar of 3.5% and 22% for predicting no change", "least_change_taken_as_resolved": "13%"}, "mean bond length": {"bar": "missed, with an error in a change of 2.7% among films, against a bar of 2% and 22% for predicting no change", "least_change_taken_as_resolved": "4%"}, "mean coordination number": {"bar": "missed, with an error in a change of 13% (15% among films), against a bar of 10% and 69% for predicting no change", "least_change_taken_as_resolved": "17%"}}, "failed": {"Tauc gap, between like materials": "an error in a change of 29%, against a bar of 9% and 24% for predicting no change"}}, "atoms_in_the_cell": {"As": 30, "Ge": 36, "Se": 34}, "density_g_per_cm3": 4.836, "youngs_modulus_gpa": 35.338, "mean_coordination": 2.98, "mean_bond_length_angstrom": 2.453, "formation_energy_ev_per_atom": -0.04, "static_dielectric_constant": 18.612, "refractive_index": 3.89, "tauc_gap_ev": 0.891, "bulk_modulus_gpa": 25.453, "shear_modulus_gpa": 13.928, "electronic_dielectric_constant": 13.302, "hse06_gap_between_levels_at_gamma_ev": 0.613, "failures": [], "structure_from_the_learned_potential": {"cubic_cell_side_angstrom": 13.692, "positions_angstrom": {"As": [[6.183, 1.841, 8.562], [0.254, 12.526, 5.792], [2.331, 13.644, 5.114], [4.492, 0.075, 8.775], [8.197, 7.769, 0.906], [1.571, 4.501, 7.626], [8.996, 5.78, 6.896], [0.88, 1.556, 8.351], [12.95, 0.941, 6.581], [12.681, 2.434, 11.012], [6.964, 12.557, 6.009], [11.87, 5.311, 8.505], [7.172, 9.577, 2.261], [5.308, 4.409, 5.983], [1.395, 2.413, 11.45], [4.178, 7.278, 13.06], [4.163, 0.039, 11.282], [11.437, 1.989, 13.135], [11.323, 7.618, 2.913], [10.477, 7.287, 8.236], [5.233, 4.136, 8.462], [12.83, 3.046, 1.195], [7.068, 4.162, 13.612], [9.226, 12.482, 5.062], [5.963, 2.997, 1.89], [13.285, 1.015, 2.64], [9.022, 6.633, 2.926], [1.807, 0.384, 1.574], [0.1, 7.874, 5.842], [4.622, 2.153, 5.323]], "Ge": [[7.256, 2.325, 10.725], [0.759, 12.665, 13.521], [3.006, 1.192, 7.09], [12.268, 12.428, 3.765], [2.927, 5.003, 5.677], [8.227, 2.813, 2.837], [10.387, 3.567, 7.282], [4.221, 11.286, 11.726], [1.29, 2.383, 0.199], [6.138, 6.379, 0.717], [11.628, 9.531, 1.271], [6.223, 11.407, 8.519], [7.538, 5.121, 8.773], [7.786, 0.175, 0.342], [3.451, 8.614, 3.259], [12.693, 4.931, 10.794], [3.745, 11.724, 5.325], [13.633, 2.423, 4.712], [8.443, 11.082, 10.678], [11.981, 13.199, 13.512], [2.523, 5.897, 0.501], [13.344, 5.564, 6.581], [1.698, 13.688, 11.402], [5.821, 8.197, 3.783], [6.73, 1.303, 6.141], [11.646, 13.414, 9.009], [3.984, 8.262, 6.812], [1.296, 10.219, 13.382], [12.106, 9.908, 10.774], [2.396, 7.312, 5.059], [1.79, 6.565, 8.948], [9.614, 11.537, 7.289], [3.257, 9.085, 0.805], [9.18, 10.628, 3.431], [9.637, 7.091, 10.538], [10.318, 11.637, 1.332]], "Se": [[1.98, 3.483, 4.053], [2.278, 10.527, 3.996], [0.586, 8.475, 8.112], [0.995, 12.957, 9.202], [13.402, 10.679, 2.429], [8.267, 9.797, 8.247], [5.627, 0.747, 1.104], [10.69, 9.208, 4.604], [7.298, 6.744, 10.515], [12.987, 8.883, 13.039], [5.542, 3.486, 11.874], [9.823, 9.176, 11.682], [3.904, 10.636, 7.501], [5.714, 12.009, 4.054], [8.525, 2.596, 5.226], [10.959, 5.844, 12.139], [5.952, 9.969, 10.731], [0.686, 6.483, 1.559], [11.328, 12.243, 11.354], [6.235, 7.955, 6.105], [11.813, 11.121, 7.937], [4.071, 7.24, 8.989], [12.042, 4.287, 4.994], [8.238, 11.551, 0.019], [2.212, 10.084, 11.135], [4.513, 11.124, 0.413], [3.242, 3.7, 0.599], [5.553, 5.912, 3.003], [9.058, 3.585, 9.883], [8.256, 0.461, 11.71], [9.363, 0.884, 1.988], [9.087, 13.54, 8.448], [1.048, 6.177, 11.19], [9.735, 4.49, 2.046]]}}, "structure_relaxed_by_dft": {"cubic_cell_side_angstrom": 13.736, "positions_angstrom": {"As": [[6.236, 1.846, 8.588], [0.314, 12.648, 5.655], [2.333, 0.015, 4.812], [4.465, 0.192, 9.0], [8.133, 7.766, 0.92], [1.568, 4.52, 7.698], [8.99, 5.939, 6.964], [1.14, 1.553, 8.188], [13.12, 0.991, 6.562], [12.962, 2.493, 10.893], [6.924, 12.671, 6.17], [11.891, 5.449, 8.534], [7.095, 9.546, 2.296], [5.362, 4.492, 6.014], [1.619, 2.421, 11.469], [4.162, 7.292, 13.075], [4.418, 13.499, 11.596], [11.599, 2.081, 12.896], [11.292, 7.611, 2.981], [10.485, 7.468, 8.291], [5.327, 4.145, 8.511], [12.858, 3.12, 1.002], [7.114, 4.182, 13.665], [9.196, 12.307, 5.209], [6.109, 3.026, 1.949], [13.168, 1.063, 2.534], [8.992, 6.601, 2.932], [1.649, 0.35, 1.537], [0.101, 7.903, 5.891], [4.734, 2.268, 5.212]], "Ge": [[7.346, 2.292, 10.754], [0.678, 12.762, 13.416], [3.233, 1.039, 6.851], [12.166, 12.475, 3.828], [2.951, 5.027, 5.77], [8.399, 2.84, 2.796], [10.423, 3.702, 7.257], [4.309, 11.109, 11.965], [1.319, 2.385, 0.153], [6.09, 6.382, 0.695], [11.493, 9.594, 1.351], [5.913, 11.8, 8.49], [7.646, 5.121, 8.863], [7.85, 0.202, 0.327], [3.357, 8.475, 3.255], [12.83, 5.009, 10.775], [3.666, 11.799, 5.198], [13.723, 2.465, 4.634], [8.015, 10.917, 10.541], [11.956, 13.309, 13.457], [2.541, 5.838, 0.423], [13.38, 5.571, 6.62], [1.954, 13.688, 11.442], [5.732, 8.164, 3.767], [6.841, 1.419, 6.146], [11.736, 13.43, 9.05], [4.05, 8.418, 6.864], [1.211, 10.301, 13.478], [12.041, 9.939, 10.871], [2.435, 7.365, 5.228], [1.847, 6.631, 8.97], [9.652, 11.431, 7.438], [3.125, 9.023, 0.829], [9.147, 10.466, 3.531], [9.672, 7.216, 10.619], [10.263, 11.734, 1.555]], "Se": [[1.953, 3.727, 3.989], [2.28, 10.533, 3.833], [0.515, 8.486, 8.176], [1.229, 13.031, 9.19], [13.27, 10.65, 2.631], [8.306, 9.661, 8.293], [5.742, 0.78, 1.216], [10.54, 8.953, 4.817], [7.36, 6.693, 10.64], [12.914, 8.973, 13.154], [5.6, 3.397, 11.945], [9.705, 9.307, 11.75], [3.723, 10.81, 7.475], [5.79, 11.937, 4.204], [8.792, 2.493, 5.148], [11.076, 5.945, 12.121], [5.935, 9.581, 11.151], [0.626, 6.395, 1.381], [11.263, 12.294, 11.316], [6.271, 8.105, 6.087], [11.943, 11.191, 7.892], [4.111, 7.362, 9.023], [12.065, 4.324, 5.012], [8.199, 11.619, 0.167], [2.203, 10.093, 11.251], [4.332, 11.107, 0.631], [3.311, 3.664, 0.652], [5.438, 5.874, 2.959], [9.166, 3.581, 9.974], [8.308, 0.4, 11.726], [9.562, 1.035, 1.773], [9.176, 13.54, 8.441], [1.141, 6.274, 11.225], [9.83, 4.554, 1.958]]}}, "run_times": ["melt and quench on a learned NEP in LAMMPS, and an anneal on PET-MAD-S 1.6, 6 runs (100 atoms): 741 to 915 s each on 4 vCPUs (AMD EPYC, Intel Xeon).", "r²SCAN+rVV10 relaxation in VASP, 6 runs (100 atoms): 233 to 1,637 s each on 16 vCPUs (AMD EPYC, Intel Xeon).", "r²SCAN response to a field in VASP, 4 runs (100 atoms): 1,227 to 3,155 s each on 16 vCPUs (AMD EPYC).", "r²SCAN+rVV10 force constants in VASP, 4 runs (100 atoms): 338 to 787 s each on 16 vCPUs (AMD EPYC, Intel Xeon).", "r²SCAN+rVV10 elastic constants in VASP, 6 runs (100 atoms): 703 to 1,088 s each on 16 vCPUs (AMD EPYC, Intel Xeon).", "HSE06 levels in VASP, 4 runs (100 atoms): 101 to 153 s each on 16 vCPUs (AMD EPYC, Intel Xeon).", "r²SCAN optical spectrum in VASP, 4 runs (100 atoms): 198 to 385 s each on 16 vCPUs (AMD EPYC)."]}